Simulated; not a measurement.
{"formula": "SrBi2O4", "space_group": "C2/m", "property": "doping limits", "method": {"name": "r²SCAN+rVV10 supercells of the charged native defects, at one k-point, corrected for their size, and set against HSE06's band edges, with the energies of some that come near setting a limit from a larger supercell of 140 atoms", "program": "VASP 6.6.1, with our DFT code for the band edges and the permittivity, and pydefect 0.10.1 for the correction", "known_error": "Where two crystals' limits differed by 0.75 eV or more, the one with the lower value had reached the higher measured carrier density in 26 of 26 p-type pairs, mostly against three oxides, and 36 of 47 n-type ones, and in wide gaps the limits can be too hopeful by 0.7 eV or more."}, "notes": ["The limits are from vacancies of Sr, Bi and O; interstitial Sr, Bi and O; the antisites O on Sr, O on Bi, Sr on O, Bi on O, Bi on Sr and Sr on Bi. Of the sites of O, only three were calculated. Net charges are in brackets, with any spin. With its electrons paired, each is taken at its usual charges, or, if it has none, at growing charges of both signs, up to one that is too great for it, and beyond 4 only as far as its ions' full charges lead. Unpaired electrons are tried where one of those states has a level for them. A listed state needn't be the defect's stable one anywhere in the gap, and at a high charge may include carriers that the host traps beside it. The supercell has 56 atoms, and its images lie 10.5 Å apart. There, at one mean-value k-point, away from Γ, VASP relaxed 142 defect structures with PBEsol, and then, with r²SCAN+rVV10, each defect's best at each charge that it held. A relaxation stops, often at its first step in the second functional, once it is predicted to gain under 4 meV more in the first or 8 meV in the second, and that gain is counted. One that runs out of steps may have up to 50 meV left. The size correction (after Kumagai and Oba) uses a static permittivity of 9 to 26 by axis.", "A limit is the Fermi level at which the first of these native defects costs nothing, and says nothing of whether a dopant dissolves or is shallow.", "The remaining notes are on the crystal's structure and ground state.", "Without spin–orbit coupling, a wide gap in r²SCAN+rVV10 of an oxide of Bi is typically within about 10% of the measured edge of absorption.", "With spin–orbit coupling a gap in r²SCAN+rVV10 is usually too narrow, so it needn't be nearer the real one than the gap without."], "structure": {"cell": {"a": 19.22, "b": 4.328, "c": 5.991, "beta": 93.55}, "sites": [["Sr", "4i", 0.2349, 0, 0.2605], ["Bi", "4i", 0.101, 0, 0.8121], ["Bi", "4i", 0.4248, 0, 0.7258], ["O", "4i", 0.0914, 0, 0.1713], ["O", "4i", 0.2056, 0, 0.8501], ["O", "4i", 0.3267, 0, 0.5764], ["O", "4i", 0.4057, 0, 0.0739]], "relaxed_in": "r²SCAN+rVV10", "starting_structure": "a calculated one from the Materials Project"}, "values": {"host_band_gap_eV": 3.73, "p_type_limit_above_valence_band_eV": 1.14, "n_type_limit_below_conduction_band_eV": null, "growth_for_these_limits": "the best for each doping"}, "ground_state": {"method": "r²SCAN+rVV10", "program": "our DFT code", "energy_above_hull_meV_per_atom": 0, "magnetic_order": "none"}, "notes_on_the_results": {"notes": ["Aligned by the mean electrostatic potential, HSE06's valence-band top lies 0.52 eV below r²SCAN+rVV10's, and its conduction-band bottom 0.18 eV above r²SCAN+rVV10's, whose gap is 3.03 eV with the supercell's settings. These values leave out spin–orbit coupling, which narrows the ground state's gap by 0.17 eV. The chemical potentials are bounded by the crystal's competing phases, calculated in our DFT code with r²SCAN+rVV10 at 0 K, and by O₂ at 1000 K and 1 bar, with free energies from CODATA and the NIST-JANAF tables. Any lower form of its own formula is ignored.", "With r²SCAN+rVV10, VASP also relaxed the defects that come within 0.2 eV of setting the p-type limit in a larger supercell, of 140 atoms whose images lie 14.5 Å apart, and corrected them likewise. That changed their energies by 0.00 eV for Bi on Sr (+) and +0.15 eV for the O vacancy (2+). The results include those changes, while the structures and the other defects' energies are the first cell's. The first cell alone gave a p-type limit of 1.14 eV. In our tests, doubling the cell once more moved such defects' pinning levels by 0.03 eV on average, either way, and by 0.16 at most.", "p-type limit: 1.14 eV, counted from the valence-band top into the gap. With the Fermi level there, Bi on Sr (+) costs nothing. This is in the growth that favours p-type doping most, with chemical potentials, counted from the elements at 0 K, of −5.16 eV for Sr, −1.88 eV for Bi and −1.10 eV for O, in equilibrium with O₂ gas at 1000 K and 1 bar and solid Sr₂Bi₂O₅ from the Materials Project.", "In that growth, with the Fermi level at the valence-band top, the formation energies, in the order in which the donors would pin it, are −1.14 eV for Bi on Sr (+), −1.88 eV for the O vacancy (2+), −1.65 eV for Bi on Sr (2+, spin 1/2), −2.20 eV for Bi on Sr (3+), −1.23 eV for interstitial Bi (3+), −1.74 eV for interstitial Bi (5+), −1.21 eV for interstitial Bi (4+, spin 1/2), −1.33 eV for Bi on O (5+), −0.94 eV for Sr on O (4+), −0.02 eV for interstitial Sr (2+), 0.05 eV for Bi on O (4+, spin 1/2), 0.78 eV for Sr on O (3+, spin 1/2), 0.89 eV for Bi on O (3+), 2.74 eV for O on Bi (3+, spin 1), 2.21 eV for Sr on O (2+), 3.64 eV for Bi on O (2+, spin 1/2), 4.25 eV for O on Bi (+) and 5.54 eV for Bi on O (+). Where a defect costs more at a greater charge, by these energies it never takes that charge with the Fermi level in the gap. For a lower form of interstitial Sr (2+), a lower form of interstitial Bi (5+), a lower form of interstitial Bi (3+), O on Sr (2+), O on Sr (4+), a lower form of O on Bi (3+, spin 1), a lower form of Sr on O (2+), a lower form of Sr on O (4+), a lower form of Bi on O (+), a lower form of Bi on O (5+) and a lower form of Bi on O (2+, spin 1/2) there is only a rough estimate from PBEsol, by which each would pin the Fermi level later. Bi on Sr (+) has 6 O at 2.30 to 2.62 Å, where Sr had 7 O at 2.49 to 2.78 Å (of which 1 O is now 3.10 Å away).", "n-type limit: not settled, since the whole cell rearranged around one form of the Bi vacancy (3−), which might pin first. The structures that did settle put it at 0.42 eV or more, counted from the conduction-band bottom into the gap. With the Fermi level at that value, interstitial O (2−) costs nothing. This is with chemical potentials, counted from the elements at 0 K, of −3.90 eV for Sr, 0.00 eV for Bi and −2.36 eV for O, in equilibrium with elemental Bi and solid Sr₂Bi₂O₅ from the Materials Project.", "In that growth, with the Fermi level at the conduction-band bottom, the formation energies, in the order in which the acceptors would pin it, are −0.85 eV for interstitial O (2−), 0.05 eV for O on Sr (4−), 0.05 eV for Sr on Bi (−), 0.50 eV for the Sr vacancy (2−), 0.79 eV for the Bi vacancy (3−), 1.94 eV for O on Bi (3−), 0.68 eV for interstitial O (−, spin 1/2), 1.77 eV for the Bi vacancy (2−, spin 1/2), 3.18 eV for O on Bi (2−, spin 1/2), 3.37 eV for O on Sr (2−), 3.13 eV for the Sr vacancy (−, spin 1/2), 5.22 eV for O on Bi (−) and 5.54 eV for O on Sr (−, spin 1/2). For O on Sr (3−), a lower form of O on Bi (3−), Sr on O (2−), Bi on O (−) and Bi on O (3−) there is only a rough estimate from PBEsol, by which each would pin the Fermi level later. Interstitial O (2−) has 4 Bi at 2.36 to 2.68 Å.", "HSE06 often falls short in a gap this wide. DD-RSH-CAM, a hybrid whose exact exchange follows the crystal's screening in r²SCAN, puts the band edges 4.6 eV apart, by our DFT code and without spin–orbit coupling. In oxides that is often 0.5 eV or more too wide. With its edges in place of HSE06's, the same defects would give a p-type limit of 1.75 eV. In our tests on four oxides and nitrides, published n-type limits lay within about 0.2 eV of DD-RSH-CAM's, and three p-type ones between the two hybrids'.", "O on Bi (5−), O on Bi (4−) and Sr on O (4−) are left out, since each doesn't hold that charge here, and gives electrons to the conduction band or to distant atoms. Whether a defect holds a charge was tested only in PBEsol or r²SCAN, so a state that is left out might be held with the Fermi level between r²SCAN's band edge and HSE06's."]}, "run_times": {"this_property": ["Our DFT code, r²SCAN single point, 2 runs (14 atoms): 7 s (36 k-points) and 18 s (160 k-points) on 4 vCPUs (AMD EPYC).", "Our DFT code, r²SCAN single point with band energies (14 atoms, 36 k-points, bands at 94 k-points): 7 s on 16 vCPUs (AMD EPYC).", "Our DFT code, r²SCAN single point with band energies, 3 runs (14 atoms): from 8 s (100 k-points, bands at 4 k-points) to 13 s (36 k-points, bands at 32 k-points) on 4 vCPUs (AMD EPYC), summing to 32 s.", "Our DFT code, HSE06 single point with band energies (14 atoms, 25 k-points, bands at 9 k-points): 52 s on 16 vCPUs (AMD EPYC).", "Our DFT code, r²SCAN DFPT Γ-point phonons, permittivity and Born charges with their ground state (14 atoms, 36 k-points, further k-points of its own for the field's response): 56 s on 4 vCPUs (AMD EPYC 9R45).", "pydefect, finite-size charge corrections, 175 runs: 2 to 4 s each on 4 vCPUs, summing to 6.7 min.", "Our DFT code, r²SCAN DFPT permittivity and Born charges with their ground state (14 atoms, 36 k-points, further k-points of its own for the field's response): 13 s on 16 vCPUs (AMD EPYC).", "Our DFT code, RPA@r²SCAN dielectric matrix at one q-point with its ground state (14 atoms, 6 k-points, 1,038 empty bands, 150 eV screening cutoff): 34 s on 16 vCPUs (AMD EPYC).", "Our DFT code, DD-RSH-CAM single point (14 atoms, 25 k-points): 50 s on 16 vCPUs (AMD EPYC).", "Our DFT code, DD-RSH-CAM's screened stand-in single point with band energies (14 atoms, 25 k-points, bands at 9 k-points): 61 s on 16 vCPUs (AMD EPYC).", "Its runs, timed or not, include those on the perfect crystal, and any on an element, but not those behind its hull of competing phases."]}}